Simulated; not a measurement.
{"formula": "LaGaSi", "space_group": "Pmma", "property": "plasma frequency and Fermi velocity", "method": {"name": "r²SCAN", "program": "The DFT code and BoltzTraP2 26.3.1", "known_error": "In our tests on 28 metals, its plasma frequencies missed the measured ones by 13% in the median and were mostly too high, most of all in the magnets Fe and FeSn, at 1.7 and 2.6 times the measured."}, "notes": ["BoltzTraP2 interpolated the bands from 1694 irreducible k-points. The sums over the Fermi surface are at 300 K, without spin–orbit coupling. The plasma frequency is Drude's, unscreened. All electrons are taken to have one mean free path λ, which isn't calculated. Correlations that make electrons heavier are left out."], "caution": "The crystal's structure or ground state is in some doubt; see the notes after the results.", "values": {"plasma_frequency_eV": 2.97, "rms_fermi_velocity_1e5_m_per_s": 5.71, "resistivity_times_mean_free_path_1e-16_ohm_m2": 34.1, "lowest_plasma_frequency_eV": 2.1, "highest_plasma_frequency_eV": 3.7, "resistivity_times_mean_free_path_along_best_axis_1e-16_ohm_m2": 23.4, "resistivity_times_mean_free_path_along_worst_axis_1e-16_ohm_m2": 59.3}, "structure": {"cell": {"a": 4.241, "b": 4.457, "c": 7.159}, "sites": [["La", "2e", 0.25, 0, 0.2416], ["Ga", "2f", 0.25, 0.5, 0.584], ["Si", "2f", 0.25, 0.5, 0.9225]], "relaxed_in": "r²SCAN", "starting_structure": "a calculated one from the Alexandria database"}, "ground_state": {"method": "r²SCAN", "program": "dft", "energy_above_hull_meV_per_atom": 13, "magnetic_order": "none"}, "notes_on_the_results": {"notes": ["The plasma frequency is 3.70 eV along a, 2.88 along c and 2.10 along b, with a root mean square of 2.97. On their own k-mesh, these sums have 0.23 states per eV and atom at the Fermi level.", "The resistivity times λ is 23.4 × 10⁻¹⁶ Ω m² along a, 35.1 along c and 59.3 along b, with a harmonic mean of 34.1.", "The remaining notes are on the crystal's structure and ground state.", "The crystal lies 13 meV per atom above another structure of this formula, one from the Materials Project in space group I4_1md."]}, "run_times": {"this_property": ["r²SCAN single point with band energies (6 atoms, 336 k-points, bands at 108 k-points): 9 s on 4 vCPUs (AMD EPYC).", "r²SCAN single point with band energies, 6 runs (6 atoms, 336 k-points): from 4 s (bands at 260 k-points) to 33 s (bands at 1,694 k-points) on 16 vCPUs, summing to 80 s.", "BoltzTraP2, band interpolation and Boltzmann transport, 4 runs (6 atoms, 4 bands): from 5 s (108 irreducible k-points) to 16 s (1,694 irreducible k-points) on 4 vCPUs (AMD EPYC), summing to 35 s.", "Together these used 24 vCPU-minutes."]}}